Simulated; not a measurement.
{"formula": "Rh4Pt4Sb", "space_group": "I4/mmm", "property": "relaxed structure and formation energy", "method": {"name": "r²SCAN", "program": "dft", "known_error": "On alloys and other crystals with few anions or none in our tests, it missed measured formation enthalpies by 0.05 eV per atom and volumes by 1.5% on average. Its competing phases and elements may have used any of our builds. Put on one zero, their energies agreed within 0.13 meV per atom in nine of ten, but about one magnetic run in fifty ended in another state."}, "notes": ["A learned potential took the relaxation's first steps, and DFT finished it. No distortion of lower symmetry was looked for, except any that an order of spins or orbitals brings, so the crystal may be unstable against one.", "The values with spin–orbit coupling rest on a further run, with no atom moved. All the others leave it out.", "The hull is built from a list of measured and predicted phases of these elements, in the same method. Most of those were relaxed by a learned potential and then loosely by DFT, which in a few left the potential's cell as it was.", "In our tests the cohesive energies of 22 transition metals missed by 0.4 eV per atom on average, and a compound carries its elements' errors in proportion.", "The states at the Fermi level are averaged over about 0.1 eV.", "The formation energy is relative to fcc Rh, fcc Pt and rhombohedral Sb.", "Our list of phases has no other structure of this formula, so none was compared."], "values": {"formation_energy_eV_per_atom": -0.109, "energy_above_hull_meV_per_atom": 37, "cohesive_energy_eV_per_atom": 5.33, "band_gap_eV": 0.0, "states_at_fermi_level_per_eV_per_atom": 0.96, "unenhanced_sommerfeld_coefficient_mJ_per_K2_per_mol_of_atoms": 2.27, "density_g_per_cm3": 16.15, "volume_Å3_per_atom": 15.01, "magnetic_order": "none", "formation_energy_with_spin_orbit_eV_per_atom": -0.103, "band_gap_with_spin_orbit_eV": 0.0, "states_at_fermi_level_with_spin_orbit_per_eV_per_atom": 0.98, "dimensions_of_bonding": 3, "is_polar": false, "nearest_neighbours_Å": {"Rh–Rh": 2.74, "Rh–Sb": 2.75, "Rh–Pt": 2.76}, "neighbours": {"Rh": "4 Rh (2 at 2.74 and 2 at 2.80 Å), 2 Sb at 2.75 Å and 6 Pt (4 at 2.76 and 2 at 2.79 Å) [cuboctahedron]", "Pt": "6 Rh (4 at 2.76 and 2 at 2.79 Å), 1 Sb at 2.76 Å and 5 Pt (4 at 2.78 and 1 at 2.81 Å) [cuboctahedron]", "Sb": "8 Rh at 2.75 Å and 4 Pt at 2.76 Å [cuboctahedron]"}, "shortest_distances_of_other_pairs_Å": {"Sb–Sb": 3.89}, "lowest_mixture_of_other_formulas": [{"formula": "RhPt2", "space_group": "Immm", "share_of_atoms": 0.5, "formation_energy_eV_per_atom": -0.028, "structure_is_from": "Alexandria"}, {"formula": "Rh3Sb2", "space_group": "Cmcm", "share_of_atoms": 0.278, "formation_energy_eV_per_atom": -0.449, "structure_is_from": "our own calculations"}, {"formula": "RhPt", "space_group": "I4_1/amd", "share_of_atoms": 0.222, "formation_energy_eV_per_atom": -0.029, "structure_is_from": "Alexandria"}], "energy_above_that_mixture_meV_per_atom": 37}, "structure": {"cell": {"a": 8.328, "c": 3.894}, "sites": [["Rh", "8h", 0.3352, 0.3352, 0], ["Pt", "8i", 0.3315, 0, 0], ["Sb", "2a", 0, 0, 0]], "relaxed_in": "r²SCAN", "before_relaxation": {"source": "a calculated one from the Alexandria database", "space_group": "I4/mmm", "cell": {"a": 8.416, "c": 3.916}, "sites": [["Rh", "8h", 0.3346, 0.3346, 0], ["Pt", "8i", 0.332, 0, 0], ["Sb", "2a", 0, 0, 0]]}}, "notes_on_the_results": {"notes": ["No lower state came from starting with parallel or opposed spins."]}, "run_times": {"relaxation_and_ground_state": ["The learned potential PET-MAD, first guess at the structure, which DFT may not use (9 atoms): 14 s on 4 vCPUs (AMD EPYC).", "r²SCAN single point, 10 runs (9 atoms): from 8 s (360 k-points, light settings) to 27 s (320 k-points, spin-polarised, light settings) on 4 vCPUs (AMD EPYC), summing to 2.5 min.", "r²SCAN single point, 8 runs (spin-polarised, light settings): from 9 s (18 atoms, 160 k-points) to 26 s (18 atoms, 180 k-points) on 16 vCPUs (AMD EPYC), summing to 1.9 min.", "r²SCAN relaxation (9 atoms, 320 k-points, 5 steps): 17 s on 4 vCPUs (AMD EPYC).", "r²SCAN relaxation (9 atoms, 648 k-points, 4 steps): 10 s on 16 vCPUs (AMD EPYC).", "r²SCAN single point with band energies (9 atoms, 320 k-points, bands at 159 k-points): 8 s on 16 vCPUs (AMD EPYC).", "r²SCAN single point with density of states (9 atoms, 192 k-points, 1,536-point k-mesh for the density of states): 19 s on 4 vCPUs (AMD EPYC).", "r²SCAN+SOC single point with density of states (9 atoms, 192 k-points, 1,536-point k-mesh for the density of states): 26 s on 16 vCPUs (AMD EPYC).", "Together these used 55 vCPU-minutes."]}}